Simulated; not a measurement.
{"formula": "Na2Se", "space_group": "Fm-3m", "property": "band gap under pressure", "method": {"name": "r²SCAN+rVV10, from cells of slightly less and more volume with the shape and atoms relaxed, at 0 K", "program": "dft", "known_error": "In our tests of r²SCAN on nine mostly stiff crystals without moments, the gap's dE/d ln V was on average 1.0 eV from the measured one and its dE/dP 7 meV per GPa, though a soft crystal's error per GPa can be many times that."}, "notes": ["The remaining notes are on the crystal's structure and ground state.", "The gap in r²SCAN+rVV10 is typically 20 to 30% too narrow, by our tests."], "caution": "The crystal's structure or ground state is in some doubt; see the notes after the results.", "values": {"gap_slope_with_pressure_meV_per_GPa": 111, "gap_slope_with_log_volume_eV": -3.04, "least_direct_gap_slope_with_log_volume_eV": -3.04, "hydrostatic_bulk_modulus_GPa": 27.3}, "structure": {"cell": {"a": 6.751}, "sites": [["Na", "8c", 0.25, 0.25, 0.25], ["Se", "4a", 0, 0, 0]], "relaxed_in": "r²SCAN+rVV10", "starting_structure": "a measured one from the Crystallography Open Database"}, "ground_state": {"method": "r²SCAN+rVV10", "program": "dft", "energy_above_hull_meV_per_atom": 0, "band_gap_eV": 2.63, "magnetic_order": "none"}, "notes_on_the_results": {"notes": ["With 2% less and more volume (steps of 0.02 in ln V), and the shape and atoms relaxed, the pressure changes by +0.57 and −0.52 GPa, which is a bulk modulus of 27.3 GPa.", "The r²SCAN+rVV10 gap changes by +61 meV when squeezed and by −60 meV when stretched, so dE/d ln V is −3.04 eV and dE/dP is 111.3 meV per GPa.", "The gap stays direct, so the least direct gap has nearly the same slope.", "The remaining notes are on the crystal's structure and ground state.", "Learned potentials relaxed some other structures of this formula and put them higher, and DFT didn't calculate them, so one may still be lower."]}, "run_times": {"this_property": ["r²SCAN+rVV10 relaxation in a fixed cell, 3 runs (3 atoms, 8×8×8 k-mesh, 1 step): 6 s each on 4 vCPUs (AMD EPYC), summing to 18 s.", "r²SCAN+rVV10 single point with band energies, 3 runs (3 atoms, 5×5×5 k-mesh, bands at 20 k-points): 5 s each on 4 vCPUs (AMD EPYC), summing to 15 s.", "Together these used 2.2 vCPU-minutes."]}}